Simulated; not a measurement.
{"formula": "SbSeI", "space_group": "Pnma", "property": "the optical frequencies, with the atoms that move in each", "method": {"name": "lattice dynamics at Γ, starting from the crystal as relaxed in RPBE", "program": "our DFT code", "run_in": "RPBE", "as_run": ["Our DFT code calculated the vibrations at Γ by perturbation theory in RPBE, for the relaxed crystal."], "in_general": "The harmonic frequencies at the zone centre of the primitive cell are calculated in the ground state's own method and magnetic order, for a metal or an insulator. They leave out the longitudinal shift, anharmonicity and the rest of the zone, so they can't show that a crystal is stable. Against 15 or more crystals' measurements, r²SCAN's and HSE06's highest frequency was typically 2 or 3% off, more if soft. Our DFT code gives the force constants, or VASP the forces on displaced atoms, from which our own scripts take them. The scripts impose the crystal's symmetry and the acoustic sum rule, and find the modes."}, "notes": ["Our DFT code calculated the vibrations at Γ by perturbation theory in RPBE, for the relaxed crystal."], "caution": "Some of these results are doubtful; see the notes after them.", "structure": {"cell": {"a": 11.667, "b": 4.296, "c": 12.301}, "sites": [["Sb", "4c", 0.0589, 0.25, 0.123], ["Se", "4c", 0.3636, 0.25, 0.4809], ["I", "4c", 0.0367, 0.25, 0.7146]], "relaxed_in": "RPBE", "starting_structure": "a measured one from the Crystallography Open Database"}, "values": {"lowest_optical_vibration_at_Γ_in_cm⁻¹": -3, "highest_vibration_at_Γ_without_the_longitudinal_shift_in_cm⁻¹": 227}, "notes_on_the_results": {"notes": ["Optical vibrations at Γ in cm⁻¹, each with the element that has the largest share of its kinetic energy: 3i (39% Sb), 6 (40% I), 8 (75% I), 11 (40% Sb), 11 (74% I), 20 (59% Sb), 22 (57% Sb), 33 (93% Sb), 34 (94% Sb), 40 (66% I), 40 (60% I), 49 (62% I), 49 (60% I), 55 (84% I), 55 (85% I), 79 (47% Sb), 80 (48% Sb), 102 (73% Se), 102 (73% Se), 106 (57% I), 107 (57% I), 111 (89% Se), 111 (89% Se), 116 (56% Se), 117 (61% Se), 152 (60% Sb), 159 (64% Sb), 163 (51% Sb), 165 (53% Sb), 209 (65% Se), 209 (65% Se), 225 (58% Se), 227 (58% Se). In a polar crystal these are the transverse frequencies.", "The lowest frequency is too near zero to tell whether the crystal would distort, since for such a vibration a real one under 20 cm⁻¹ can't be told from an imaginary one.", "With an imaginary vibration, no element's frequency in step with its copies is given, nor the root mean square of all."], "on_the_method": {"caveats": ["The lowest frequency is too near zero to tell whether the crystal would distort, since for such a vibration a real one under 20 cm⁻¹ can't be told from an imaginary one.", "Its layers, chains or molecules are all but unbound in this functional, so its volume probably depends on where the relaxation stopped."]}}, "run_times": {"this_calculation": ["Our DFT code, RPBE DFPT Γ-point phonons with their ground state (12 atoms, 32 k-points): 4.0 min on 16 vCPUs (AMD EPYC)."]}}